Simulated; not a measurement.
{"material": "amorphous In₅₆Zn₂₀Mg₁₉Ga₅ oxide", "nominal_atomic_percent": {"Ga": 2.17, "In": 24.3, "Mg": 8.24, "O": 56.62, "Zn": 8.68}, "how_its_cells_were_made": "The learned potential PET-MAD-S 1.6 cooled 6 melts of about 100 atoms (starting temperature 3100 to 3400 K) at 69 to 220 K/ps, with its pressure corrected to DFT's, to 45% of their starting temperature, and then to 300 K in a few ps. VASP, in r²SCAN+rVV10 without spin, then relaxed each glass's atoms and volume at 0 K. Springs kept the hot anions from pairing. So fast a quench leaves more disorder than a real glass has, and the composition may really crystallise or unmix.", "cell": "Number 5 of 6. One cell's values scatter about the glass's.", "atoms_in_the_cell": {"Ga": 2, "In": 24, "Mg": 8, "O": 56, "Zn": 9}, "structure": {"method": "A learned potential's quench, last relaxed in r²SCAN+rVV10 by our DFT code.", "cubic_cell_side_angstrom": 10.77, "positions_angstrom": {"Ga": [[8.91, 1.51, 2.34], [0.87, 0.3, 3.62]], "In": [[7.83, 5.55, 8.32], [0.41, 0.62, 8.91], [2.52, 5.68, 9.82], [3.93, 9.78, 4.12], [5.49, 3.13, 7.6], [10.64, 6.92, 8.8], [8.13, 9.26, 8.39], [7.9, 1.9, 9.96], [5.59, 4.84, 10.42], [6.71, 3.74, 2.42], [2.53, 9.91, 0.81], [5.33, 5.94, 5.05], [4.97, 7.24, 2.31], [0.86, 2.54, 0.95], [0.19, 3.68, 3.81], [10.1, 9.58, 0.81], [8.17, 3.8, 5.3], [4.78, 1.37, 1.54], [7.81, 7.12, 0.36], [10.68, 3.47, 7.44], [8.67, 1.03, 6.77], [2.63, 4.31, 7.06], [10.29, 6.39, 5.69], [6.24, 1.14, 4.58]], "Mg": [[3.41, 4.44, 1.77], [3.14, 2.53, 9.68], [4.85, 7.86, 10.25], [0.65, 9.55, 6.37], [5.48, 10.75, 9.2], [6.89, 10.03, 1.41], [3.37, 0.96, 6.98], [10.48, 5.79, 0.76]], "O": [[2.61, 0.73, 3.86], [3.43, 7.35, 8.45], [4.98, 3.42, 1.0], [6.07, 5.44, 6.99], [5.1, 2.47, 3.39], [7.87, 2.27, 3.67], [6.32, 6.63, 9.51], [3.4, 5.9, 5.91], [7.6, 10.46, 5.43], [2.3, 3.86, 0.18], [6.74, 4.81, 4.2], [0.8, 6.58, 3.83], [3.78, 2.81, 6.17], [4.46, 1.52, 8.56], [6.23, 0.66, 0.18], [5.54, 10.6, 2.86], [0.89, 9.74, 2.25], [1.0, 6.88, 10.53], [9.56, 7.44, 1.52], [1.98, 10.44, 7.56], [4.01, 9.59, 10.09], [1.02, 9.61, 10.09], [9.14, 5.8, 10.02], [9.5, 2.14, 8.54], [8.38, 9.13, 10.48], [5.38, 8.02, 4.55], [9.85, 2.46, 5.71], [8.95, 7.74, 4.73], [0.69, 7.62, 6.97], [6.89, 3.69, 9.15], [4.05, 6.22, 0.43], [1.62, 2.33, 8.28], [8.82, 7.41, 7.85], [8.65, 10.42, 2.32], [2.31, 8.84, 5.12], [2.25, 3.71, 3.24], [9.43, 5.02, 4.16], [6.92, 2.39, 6.28], [10.57, 10.38, 4.86], [10.64, 4.18, 1.74], [1.0, 4.46, 5.69], [1.07, 5.12, 8.33], [10.73, 1.74, 2.84], [7.34, 0.47, 8.47], [6.01, 8.88, 7.89], [4.11, 5.65, 3.24], [2.8, 1.24, 0.68], [10.37, 1.0, 0.15], [6.72, 5.59, 1.38], [3.31, 8.63, 2.34], [4.77, 0.05, 5.76], [9.9, 10.24, 7.62], [6.11, 8.29, 1.01], [3.99, 4.3, 8.81], [8.09, 2.62, 1.11], [9.18, 4.91, 6.91]], "Zn": [[2.59, 9.13, 8.79], [1.57, 8.2, 3.35], [2.36, 5.52, 4.21], [9.29, 6.68, 3.2], [3.37, 2.52, 4.27], [8.92, 9.58, 4.25], [6.1, 9.28, 5.99], [2.61, 7.54, 6.52], [5.29, 7.04, 7.79]]}}, "density": {"method": "The volume that VASP's r²SCAN+rVV10 gave after the learned potential's quench.", "known_error": "It was 4% from the measured density (root mean square) in 45 oxide glasses and dense films.", "g_per_cm3": 6.08}, "thermal_conductivity": {"method": "Calculated by the harmonic theory of Allen and Feldman, in r²SCAN+rVV10 without spin, by our plane-wave PAW DFT code. That relaxed the cell's atoms again at its volume, to 0.003 eV/Å, and found its force constants by perturbation theory, at 500 eV and Γ. They were interpolated to 4×4×4 wavevectors, with the long-ranged forces of the Born charges. A mode's diffusivity sums its couplings to the others by the heat flux, and we gave that sum's delta function a Gaussian's standard deviation of 1.1 meV, which is four spacings of the lower half of the modes. The modes have Bose–Einstein statistics, and the structure is frozen at every temperature. Anharmonicity, the long free paths of sound waves, any electrons' heat and a film's interfaces are left out.", "known_error": "It usually reads low, and it failed its check on films. For about 55 bulk oxide glasses at room temperature, it gave a median 0.8 of the measured value, and 0.65 to 1.1 for eight in ten. About a quarter of those were measured as diffusivities, which we multiplied by our own heat capacities. For 19 oxide and nitride films the median was 0.8 too, but that range was 0.5 to 1.6, and it predicted the changes between one laboratory's films no better than assuming none. In–Zn and In–Ga–Zn oxides read 0.45 to 0.75, and no oxide of Hf or Zr could be checked. Other temperatures are nearly unchecked, and the cold values can be much lower still, as Si₃N₄'s was at 100 K.", "cautions": ["Some of these results are doubtful; see the notes after them."], "at_300_k_w_per_m_k": 0.798, "along_x_y_and_z_at_300_k_w_per_m_k": [0.805, 0.768, 0.82], "by_temperature_w_per_m_k": {"100 K": 0.426, "150 K": 0.575, "200 K": 0.679, "250 K": 0.749, "300 K": 0.798, "400 K": 0.855, "500 K": 0.885, "600 K": 0.903}, "notes_on_the_results": {"cautions": ["In this cell, the Bragg reflections are near or over our limit for a glass, so there may be some crystalline order."]}}, "dielectric_response": {"method": "Perturbation theory in r²SCAN+rVV10 by our DFT code, on a shifted 2×2×2 mesh, with the ions' part from the harmonic modes at Γ. One soft mode can dominate that part in a cell.", "known_error": "These weren't themselves checked against measurements. In 356 oxide cells both constants were a median 2% above those of a method in VASP, whose static constant erred by about 25% against measured oxides. That one was 1.6 to 1.8 times too high for five of nine films with much La or Zr, and only 0.4 to 0.6 of the four highest measured constants, those of Nb₂O₅, SrTa₂O₆, LaLuO₃ and a bismuth borate.", "electronic_dielectric_constant": 4.2, "static_dielectric_constant": 14.4, "mean_born_charges_e": {"Ga": 2.82, "In": 3.21, "Mg": 2.05, "O": -2.1, "Zn": 2.07}}, "notes_on_the_results": {"remarks": ["1 of the 6 melts showed Bragg peaks at first, and ended amorphous only when cooled again, faster."]}, "run_times": ["r²SCAN+rVV10 relaxation, perturbation theory with a field and Allen–Feldman sums in our DFT code (99 atoms): 621 s on 16 vCPUs (AMD EPYC)."]}